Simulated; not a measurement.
{"formula": "BaGeOF4", "space_group": "Pbcm", "property": "point defect", "of": {"defect": "N on O's site"}, "method": {"name": "r²SCAN supercell at one k-point, searched from several starting structures in PBEsol, corrected for its size, and set against HSE06's band edges", "program": "VASP 6.6.1, with our DFT code for the band edges and the permittivity, and pydefect 0.10.1 for the correction", "known_error": "Twenty-four acceptors' levels were 0.26 eV from measured ones on average, and mostly too deep; formation energies were 0.5 eV off for Schottky and Frenkel pairs, nearly all in halides, and a like calculation of neutral oxygen vacancies was 0.8 eV off."}, "notes": ["Charges from +1 to −1 were calculated, in a supercell of 112 atoms whose images lie 10.7 Å apart. There, at one mean-value k-point, away from Γ, VASP relaxed ten defect structures with PBEsol, and then, with r²SCAN, the best at each charge that the defect held. A relaxation stops, often at its first step in the second functional, once it is predicted to gain under 4 meV more in the first or 8 meV in the second, and that gain is counted. One that runs out of steps may have up to 50 meV left. The size correction (after Kumagai and Oba) uses a static permittivity of 8.7 to 11.4 by axis.", "The remaining notes are on the crystal's structure and ground state.", "The gap of a halide in r²SCAN is typically 25 to 35% too narrow, by our tests."], "caution": "Some of these results are doubtful; see the notes after them.", "values": {"host_band_gap_eV": 6.28, "stable_charges": [1, 0, -1], "transition_levels": [{"charges": "+1/0", "above_valence_band_eV": 0.68, "below_conduction_band_eV": 5.6}, {"charges": "0/-1", "above_valence_band_eV": 3.12, "below_conduction_band_eV": 3.16}], "formation_energy_with_fermi_level_at_valence_band_top_eV": {"+1": 2.34, "0": 3.03, "-1": 6.14}, "formation_energy_with_fermi_level_in_mid_gap_eV": 3.01, "growth_for_these_energies": {"favours_the_defect": "most", "chemical_potentials_from_elements_at_0_K_eV": {"N": -1.03, "O": -2.84}, "in_equilibrium_with": ["elemental Ge", "N₂ gas at 1000 K and 1 bar", "solid BaF₂ from the Materials Project", "solid BaGeF₆ from the Materials Project"]}, "unpaired_electrons": {"+1": 0, "0": 1, "-1": 0}, "capture_of_a_carrier": {"charge_before": 0, "captures": "electron", "zero_phonon_line_eV": 3.16, "relaxation_energy_eV": 1.46, "mean_phonon_energy_meV": 55, "huang_rhys_factor": 26.7, "classical_barrier_to_nonradiative_capture_eV": 0.5, "emission_peak_if_radiative_eV": 1.7, "emission_width_at_300_K_eV": 0.75}}, "structure": {"cell": {"a": 5.304, "b": 13.34, "c": 5.34}, "sites": [["Ba", "4d", 0.2362, 0.1008, 0.25], ["Ge", "4d", 0.1994, 0.8234, 0.25], ["O", "4c", 0.941, 0.25, 0], ["F", "4d", 0.0809, 0.4093, 0.25], ["F", "4d", 0.4902, 0.2689, 0.25], ["F", "8e", 0.321, 0.5837, 0.517]], "relaxed_in": "r²SCAN", "starting_structure": "a guess, made by putting other elements into another crystal's structure, and relaxing or resizing it with learned potentials"}, "ground_state": {"method": "r²SCAN", "program": "our DFT code", "energy_above_hull_meV_per_atom": 0, "magnetic_order": "none"}, "notes_on_the_results": {"notes": ["Aligned by the mean electrostatic potential, HSE06's valence-band top lies 0.88 eV below r²SCAN's, and its conduction-band bottom 0.40 eV above r²SCAN's, whose gap is 5.00 eV with the supercell's settings. Unless it is said below, a deep level stays put while those edges move, so its depth changes by that edge's shift.", "At a charge of −1, it has 2 Ge at 1.79 Å, where O had 2 Ge at 1.81 Å. At a charge of 0, with one unpaired electron and 80% of the atoms' spin on one N, it has 2 Ge at 1.88 Å, where O had 2 Ge at 1.81 Å. At a charge of +1, it has 1 F at 1.49 Å and 2 Ge at 1.86 to 1.95 Å, where O had 2 Ge at 1.81 Å, and lies 0.7 Å off the site, and one F atom has moved 1.0 Å off its site.", "At a charge of 0 the defect can capture an electron from the conduction-band bottom, which frees 3.16 eV. The atoms then move, by 3.1 amu^½ Å in mass-weighted distance, and give 1.46 eV to phonons, so the emission peaks at 1.70 eV. Of that relaxation, 0.47 eV is the correction for the cell's size, mostly for the ions' polarisation beyond it. The motion and its forces are only those within the cell. By the forces that set off that motion, the phonons' mean energy is 55 meV, and so the Huang–Rhys factor is 27. That makes the band 0.66 eV wide at half its height in the cold, and 0.75 eV at 300 K. The two states' parabolas cross 0.50 eV up, which is the classical barrier to capture without light. Any error in HSE06's gap passes into these energies. Stiff modes rule the phonons' mean energy, so the Huang–Rhys factor is a lower bound. The electron is taken from its band's edge, though by this method it first traps itself in this crystal, by 1.03 eV, which would lower the zero-phonon line by as much. In our tests in GaN, this method's emission peaks were 0.15 to 0.9 eV too low.", "F₂, N₂ and O₂ are taken as no richer than at 1000 K and 1 bar, and all else is at 0 K. With the Fermi level less than 0.13 eV below the conduction-band bottom its energy is below zero, so it would form until it had pushed the Fermi level back.", "The level (+1/0) lies inside r²SCAN's own valence band, and would leave the gap if it moved with that edge to HSE06's. By this method, the last hole at a charge of +1 is bound hardly more deeply, if at all, than one that traps itself in the perfect crystal, which gains 1.08 eV with its self-interaction avoided. So it may belong or pass to the host, and that charge may not be stable. Only the nearest neighbours are listed, so longer bonds may be left out. HSE06 often makes so wide a gap too narrow, by a few tenths of an eV or, in the widest, by over 2 eV, so levels may lie further from one edge or both than is given, and one just inside the true gap may be missed. The edges' error also passes into the formation energies of charged states, and of those with a shallow or localised carrier."]}, "run_times": {"this_property": ["Our DFT code, r²SCAN single point (28 atoms, 36 k-points): 16 s on 4 vCPUs (AMD EPYC).", "Our DFT code, HSE06 single point with band energies (28 atoms, 18 k-points, bands at 2 k-points): 96 s on 16 vCPUs (Intel Xeon).", "Our DFT code, r²SCAN single point with band energies (28 atoms, 64 k-points, bands at 4 k-points): 31 s on 4 vCPUs (AMD EPYC).", "Our DFT code, r²SCAN DFPT Γ-point phonons, permittivity and Born charges with their ground state (28 atoms, 36 k-points, further k-points of its own for the field's response): 82 s on 16 vCPUs (Intel Xeon).", "pydefect, finite-size charge corrections, 11 runs: 2 to 3 s each on 4 vCPUs (AMD EPYC), summing to 30 s.", "Its runs, timed or not, include those on the perfect crystal, and any on an element, but not those behind its hull of competing phases."]}}